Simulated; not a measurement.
{"formula": "Si3N4", "space_group": "P6_3/m", "property": "point defect", "of": {"defect": "Si vacancy"}, "method": {"name": "r²SCAN supercell at one k-point, searched from several starting structures in PBEsol, corrected for its size, and set against HSE06's band edges, with the energies of the states that are stable or nearly so from a larger supercell of 168 atoms", "program": "VASP 6.6.1, with our DFT code for the band edges and the permittivity, and pydefect 0.10.1 for the correction", "known_error": "This sort of defect wasn't checked systematically, but donors' levels deeper than 0.1 eV were 0.4 eV from measured ones on average, and anion vacancies' 0.6 eV, and localised holes were up to 0.8 eV too deep; formation energies were 0.5 eV off for Schottky and Frenkel pairs, nearly all in halides, and a like calculation of neutral oxygen vacancies was 0.8 eV off; those tests had no larger supercell."}, "notes": ["At a charge of −2 or above, the vacancy's holes can bond the anions around it in many ways. So further starting structures brought those anions together, or moved one towards the empty site. The most promising new structures, if any, were also relaxed in r²SCAN, and count where it finds them clearly lower. A still lower one isn't ruled out.", "The remaining notes are on the crystal's structure and ground state.", "The gap in r²SCAN is typically 20 to 30% too narrow, by our tests."], "caution": "Some of these results are doubtful; see the notes after them.", "values": {"host_band_gap_eV": 5.77, "stable_charges": null, "transition_levels": [{"charges": "-2/-3", "above_valence_band_eV": null, "below_conduction_band_eV": null}, {"charges": "-3/-4", "above_valence_band_eV": 3.59, "below_conduction_band_eV": 2.18, "kind": "hole localised at the defect"}], "formation_energy_with_fermi_level_at_valence_band_top_eV": {"+3": 7.01, "+2": 7.62, "+1": 8.64, "0": 9.91, "-2": null, "-3": 15.94, "-4": 19.53}, "formation_energy_with_fermi_level_in_mid_gap_eV": 7.28, "growth_for_these_energies": {"favours_the_defect": "most", "chemical_potentials_from_elements_at_0_K_eV": {"Si": -1.62}, "in_equilibrium_with": ["N₂ gas at 1000 K and 1 bar"]}, "opposite_growth": {"chemical_potentials_from_elements_at_0_K_eV": {"Si": 0.0}, "in_equilibrium_with": ["elemental Si"], "adds_to_formation_energy_eV": 1.62}, "unpaired_electrons": {"-3": 1, "-4": 0}, "capture_of_a_carrier": {"charge_before": -3, "captures": "electron", "zero_phonon_line_eV": 2.18, "relaxation_energy_eV": 0.8, "mean_phonon_energy_meV": 96, "huang_rhys_factor": 8.3, "classical_barrier_to_nonradiative_capture_eV": 0.59, "emission_peak_if_radiative_eV": 1.38, "emission_width_at_300_K_eV": 0.67}}, "structure": {"cell": {"a": 7.606, "c": 2.906}, "sites": [["Si", "6h", 0.1755, 0.4061, 0.25], ["N", "2c", "1/3", "2/3", 0.25], ["N", "6h", 0.3303, 0.2991, 0.25]], "relaxed_in": "r²SCAN", "starting_structure": "a measured one from the Crystallography Open Database"}, "ground_state": {"method": "r²SCAN", "program": "our DFT code", "energy_above_hull_meV_per_atom": 0, "magnetic_order": "none"}, "notes_on_the_results": {"notes": ["Charges from +4 to −4 were calculated, in a supercell of 84 atoms whose images lie 9.6 Å apart. There, at one mean-value k-point, away from Γ, VASP relaxed 74 defect structures with PBEsol, and then, with r²SCAN, the best at each charge that the defect held. A relaxation stops, often at its first step in the second functional, once it is predicted to gain under 4 meV more in the first or 8 meV in the second, and that gain is counted. One that runs out of steps may have up to 50 meV left. The size correction (after Kumagai and Oba) uses a static permittivity of 7.7.", "Aligned by the mean electrostatic potential, HSE06's valence-band top lies 0.68 eV below r²SCAN's, and its conduction-band bottom 0.11 eV above r²SCAN's, whose gap is 4.98 eV with the supercell's settings. Unless it is said below, a deep level stays put while those edges move, so its depth changes by that edge's shift.", "With r²SCAN, VASP also relaxed the states that are stable or nearly so in a larger supercell, of 168 atoms whose images lie 13.2 Å apart, and corrected them likewise. That changed their energies by +0.19 eV at +4, +0.17 eV at +3, +0.12 eV at +2, −0.02 eV at +1, −0.07 eV at 0, +0.03 eV at −3, +0.03 eV at −3 with the hole trapped and +0.06 eV at −4. The results include those changes, while the structures, the relaxation that follows a capture and any other state's energy are the first cell's. Counting from the valence-band top, the first cell alone gave (+3/+2) at 0.66 eV; (+2/+1) at 1.16 eV; (+1/0) at 1.31 eV; (0/−3) unsettled at 1.98 eV; (−3/−4) at 3.57 eV. Not all of that is settled. A still larger cell might move (+2/+1) by up to as much again, either way.", "At the level (−3/−4) the hole is localised on a single N (one with 2 Si neighbours). Its energy is taken from the orbital that it empties, in the distorted cell with that orbital filled, since r²SCAN would spread it out, and moves with the valence-band top from r²SCAN to HSE06.", "At a charge of −4, its 4 nearest N (at first 1.73 Å away) move about 0.15 Å outwards. At a charge of 0, one N atom nearby moves 2.0 Å, into the empty site, and then has 3 N at 1.51 Å. At a charge of +1, with one unpaired electron and 55% of the atoms' spin on one N, one N atom nearby moves 2.3 Å, into the empty site, and then has 3 N at 1.42 Å. At a charge of +2, one N atom nearby moves 1.9 Å, into the empty site, and then has 3 N at 1.50 to 1.57 Å. At a charge of +3, with one unpaired electron and 56% of the atoms' spin on one N, one N atom nearby moves 2.3 Å, into the empty site, and then has 3 N at 1.42 Å. At a charge of −3 the defect has the localised hole. 71% of its orbital is on one N, with 9% on another N nearby. The first N's 2 bonds to Si, of 1.61 Å, lengthen by 0.06 Å.", "At a charge of −3 the defect can capture an electron from the conduction-band bottom, which frees 2.18 eV. The atoms then move, by 1.1 amu^½ Å in mass-weighted distance, and give 0.80 eV to phonons, so the emission peaks at 1.38 eV. Of that relaxation, 0.22 eV is the correction for the cell's size, mostly for the ions' polarisation beyond it. The motion and its forces are only those within the cell. By the forces that set off that motion, the phonons' mean energy is 96 meV, and so the Huang–Rhys factor is 8.3. That makes the band 0.65 eV wide at half its height in the cold, and 0.67 eV at 300 K. The two states' parabolas cross 0.59 eV up, which is the classical barrier to capture without light. Any error in HSE06's gap passes into these energies. Stiff modes rule the phonons' mean energy, so the Huang–Rhys factor is a lower bound. The electron is taken from its band's edge, though by this method it first traps itself in this crystal, by perhaps 0.28 eV, which would lower the zero-phonon line by as much. In our tests in GaN, this method's emission peaks were 0.15 to 0.9 eV too low.", "These further numbers aren't settled. States at a charge of −1 and −2 aren't counted, since this method can't put a further, loosely held hole on the same footing as the trapped first one. If they are counted, then by r²SCAN's own states, at +4, +3, +2, +1, 0, −1, −2, −3 and −4, without the trapped one, (0/−1) lies 1.76 eV above the valence-band top, (−1/−2) lies 1.87 eV above the valence-band top and (−2/−3) lies 2.63 eV above the valence-band top.", "By this method a hole also traps itself in the perfect crystal, by 0.16 eV, so no more than the rest of its depth binds it to the defect. Whether a charge more positive than −2 is stable isn't known, since that turns on an energy that this method can't give.", "These numbers aren't settled, and are only for information. The charges that came out stable are +3, +2, +1, 0, −3 and −4. With the Fermi level at the valence-band top, the formation energy came out at 7.16 eV at a charge of +4 and 15.69 eV or less at −2. A bound isn't a run's energy, but that of the next charge with a weakly bound carrier added. Counted from the valence-band top, the runs put the level (+3/+2) at 0.61 eV, the level (+2/+1) at 1.02 eV, the level (+1/0) at 1.26 eV and the level (0/−3) at 2.01 eV.", "N₂ is taken as no richer than at 1000 K and 1 bar, and all else is at 0 K. With the Fermi level less than 0.89 eV below the conduction-band bottom its energy is below zero, so it would form until it had pushed the Fermi level back.", "The size correction reaches 5.0 eV in the first supercell, so the energy at a charge of −4 is less sure. At a charge of 0, +1, +2 and +3 it has in effect become N on Si's site beside a vacancy of N. No barrier to that change was calculated, so a plain vacancy may persist, with other levels. Only the nearest neighbours are listed, so longer bonds may be left out. HSE06 often makes so wide a gap too narrow, by a few tenths of an eV or, in the widest, by over 2 eV, so levels may lie further from one edge or both than is given, and one just inside the true gap may be missed. The edges' error also passes into the formation energies of charged states, and of those with a shallow or localised carrier."]}, "run_times": {"this_property": ["Our DFT code, r²SCAN single point (14 atoms, 72 k-points): 5 s on 4 vCPUs (AMD EPYC).", "Our DFT code, HSE06 single point with band energies (14 atoms, 63 k-points, bands at 6 k-points): 34 s on 16 vCPUs (AMD EPYC).", "Our DFT code, r²SCAN single point with band energies (14 atoms, 160 k-points, bands at 4 k-points): 6 s on 4 vCPUs (AMD EPYC).", "Our DFT code, r²SCAN DFPT Γ-point phonons, permittivity and Born charges with their ground state (14 atoms, 72 k-points, further k-points of its own for the field's response): 18 s on 16 vCPUs (AMD EPYC).", "pydefect, finite-size charge corrections, 84 runs: 2 to 3 s each on 4 vCPUs, summing to 3.3 min.", "Its runs, timed or not, include those on the perfect crystal, and any on an element, but not those behind its hull of competing phases."]}}